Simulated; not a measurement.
{"formula": "Sn3Bi", "space_group": "P4/mmm", "property": "optical response and colour of a metal", "method": {"name": "r²SCAN+rVV10", "program": "dft", "known_error": "In our tests on 21 metals, its reflectance near 633 nm missed the measured one by 4 percentage points in the median, but by 19 to 28 in copper, TiN and AuAl₂, and in an earlier test by 38 in VN."}, "notes": ["The spectrum is that of independent particles, without local fields or spin–orbit coupling. The free electrons' damping isn't calculated, but taken as 0.1 eV. The transitions between bands are smeared by 0.1 eV, and their lifetimes, which would smooth peaks and dips, are left out.", "A reflectance is a flat surface's at normal incidence, and the colour is that of its mirror reflection in daylight. They and ε are means over polarisations. The film is free-standing and has that mean ε, and the sunlight is AM1.5G. The sphere is far smaller than the wavelength, and a value for a range is a mean over photon energy.", "The lowest plasmon is taken as the first energy at which ε₁ rises through zero with an ε₂ under 2, or under 5 if that zero is sharp. The strongest peak of energy loss can lie far higher. Over 8 eV ε₁ often grazes zero, so the plasmon can be many eV wide, and another zero could have counted. Its energy hasn't been tested against measurement."], "values": {"unscreened_plasma_energy_of_free_electrons_eV": 9.34, "least_unscreened_plasma_energy_over_polarisations_eV": 8.76, "polarisation_of_plasmon_and_onset": "none, as they are those of the mean ε", "lowest_plasmon_eV": 13.9, "interband_onset_eV": null, "reflectance_percent": {"450 nm": 92, "550 nm": 92, "633 nm": 92, "650 nm": 92}, "permittivity_at_633_nm": {"ε1": -37, "ε2": 10}, "interband_ε2": {"0.5 eV": 129, "0.75 eV": 100, "1 eV": 62, "1.25 eV": 33, "1.5 eV": 19, "2 eV": 8.4, "3 eV": 2.3, "5 eV": 2.6}, "plasmonic_quality_−ε1/ε2_at_633_nm": 3.7, "colour_CIELAB": {"L*": 97, "a*": 0, "b*": 0, "C*": 0}, "sunlight_absorbed_by_an_opaque_piece_percent": 8, "daylight_through_a_10_nm_film_percent": 19, "width_of_hyperbolic_range_eV": 0.0, "absorption_of_a_small_sphere_in_water_um2_per_um3": {"400 to 700 nm": 3.5, "700 to 1350 nm": 0.74}, "mean_interband_ε2_from_800_to_2500_nm": 64}, "structure": {"cell": {"a": 4.373, "c": 6.183}, "sites": [["Sn", "1a", 0, 0, 0], ["Sn", "1b", 0, 0, 0.5], ["Sn", "1c", 0.5, 0.5, 0], ["Bi", "1d", 0.5, 0.5, 0.5]], "relaxed_in": "r²SCAN+rVV10", "starting_structure": "a calculated one from the Alexandria database"}, "ground_state": {"method": "r²SCAN+rVV10", "program": "dft", "energy_above_hull_meV_per_atom": 95, "magnetic_order": "none"}, "notes_on_the_results": {"notes": ["The free electrons' plasma energy is 9.34 eV (9.6 across c and 8.8 along c). The mean ε₁ first rises through zero at 5.01 eV, but with an ε₂ of 2.8 that is too damped to count as a plasmon. With such a loss a zero counts only if its width is under a fifth of its energy, and this one's width is 2.14 eV. The lowest zero that is sharp, or has little loss, is the plasmon at 13.90 eV. By axis, the lowest plasmons are: none under 8 eV (a zero at 5.06 eV is too damped) across c and 4.89 eV along c.", "Up to 8 eV, the mean ε₂ of the transitions between bands has a local peak of 7.1 at 5.7 eV. It is already over 1 at 0.3 eV, the lowest energy that is looked at, so no onset is given. But it falls under 1 higher up. Counting only energies below 5 eV, it stays there longest from 3.95 eV, and that stretch ends at 4.72 eV. A clear window, in which it stays under 1 just above the plasmon, is looked for only where the plasmon lies under 5 eV.", "Between 0.5 and 5 eV, a small sphere of it in water absorbs with its most prominent peak at 4.47 eV, where its cross-section for each volume is 558 μm² per μm³ and ε is −3.5 + 0.77i. The sphere's plasmon needs ε₁ near −3.5 and a small ε₂.", "From 4.89 eV to 5.06 eV, ε₁ is negative for one polarisation and positive for another, and that is the widest of several such stretches. But to count as hyperbolic it has to be larger in size than ε₂ in both, and no such range is 0.05 eV wide. Within that stretch it comes nearest at 4.96 eV, where ε is −0.40 + 2.2i across c and 0.27 + 2.7i along c."]}, "run_times": {"this_property": ["r²SCAN+rVV10 single point with independent-particle optics (4 atoms, 490 k-points, 245-point k-mesh for the optics, 63 bands, k·p interpolation between the k-points): 63 s on 4 vCPUs (Intel Xeon)."]}}